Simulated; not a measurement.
{"material": "amorphous La₂Si₂O₇", "defect": "interstitial N", "method": "These results are calculated by density functional theory, in the hybrid HSE06 unless a key names another functional. The film is modelled by 6 periodic cells, with no surface, which were chosen from 8 for a low energy, a wide gap and few dangling bonds. First the learned potential PET-MAD-S 1.6 quenched them from the melt at about 70 K/ps, with springs to keep hot anions from pairing. r²SCAN then aged each by keeping whichever of over 100 local disturbances lowered it, and r²SCAN+rVV10 relaxed it to zero stress. Plain r²SCAN then relaxed its atoms once more. Each site is a random hollow of a cell. The film only relaxes about the defect, and isn't melted or annealed with it, so an impurity that was there during growth may be bonded otherwise. The search can move the defect by a bond or more, and to another place at each charge. Our plane-wave PAW DFT code relaxed each charge at fixed volume and spin, first in r²SCAN (500 eV) from distorted starts and from the neighbouring charges' structures, and then in HSE06 (450 eV) from the best of those, at Γ. Spin–orbit coupling and zero-point motion are left out. Charged cells have Kumagai and Oba's correction, and vertical levels that of Gake et al., both in our own code, with the film's dielectric constants from perturbation theory in r²SCAN, at Γ in one to three of its cells.", "known_error": "In our tests, mostly on vacancies, H and main-group guests in oxides and nitrides, a site's thermodynamic level in HSE06 moved by 0.05 eV in VASP at the same structures (root mean square), by 0.2 in a cell four times as large, and by 0.2 with 60% more starts, which moved a mean of six sites by 0.1. Most hardly moved, and a few by 1 eV or more. Those starts moved HSE06's vertical levels by 0.4 eV, and formation energies in both HSE06 and r²SCAN by 0.2, apart from two sites in Si₃N₄. Where we compared them, HSE06's gaps of such cells lay from about 1.5 eV under measured ones (SiO₂ and AlN) to about 1 over (Nb₂O₅), so whether a level near an edge is in a real film's gap isn't settled.", "check_against_measurements": "In HSE06, eleven vertical levels in amorphous oxides were 0.9 eV from measured absorption, photoemission and detrapping energies (root mean square), which misses our bar of 0.6, though an absorption also has the attraction that these leave out. The error in a change was 1.2 eV, against 2.1 for predicting none. HSE06's thermodynamic levels in two silicate glasses failed against redox potentials in melts: under 80% of pairs were in order, and changes were worse than predicting none. A melt compensates each charge and these cells don't, and the errors follow the defect's charge, by about 1 eV for each unit.", "definitions": "A level is the Fermi level at which two relaxed charges are equal in energy, whatever barrier lies between them. A vertical level keeps the atoms of its first charge, and has no attraction between electron and hole. Each method's edges are its own highest filled and lowest empty levels of the same cell with nothing added. They can be tail states, and they and the film's own traps can lie on the miscoordinated atoms that a fast quench leaves. U is the level at which a charge gains an electron less that at which it loses one. It is given only at sites where every carrier is on or beside the defect, so its mean needn't be the difference of the mean levels. A carrier counts as spread if under about half of it lies in a sphere of 15 atoms' volume. So small a cell can't hold a shallow, hydrogen-like state. A state with no unpaired electron is spin-restricted. Each method has its own state of each charge, which is the lowest that it found, except that one with a spread carrier has to be 0.7 eV lower to count, and one with a carrier trapped elsewhere 0.5 eV. Charges that weren't tried can be lower, as the film itself can trap further carriers. A bond is any contact within 0.45 Å of the covalent radii's sum that no third atom bridges at over 80°. Formation energies have the Fermi level at the method's own valence edge, and exchange atoms with N₂ molecules. They leave out what the glass itself gained, where undoing the defect shows a gain. An atom's spin or share is that in its Voronoi cell.", "charges_tried": ["+1", "0", "−1", "−2", "−3"], "site": "3 of 6", "place_angstrom": [0.94, 2.8, 2.99], "the_host_cells_atoms_by_number_of_bonds_in_r2scan": {"La": {"6": 5, "7": 5, "8": 8, "9": 2}, "O": {"2": 6, "3": 41, "4": 23}, "Si": {"4": 20}}, "structure_before_relaxing_made_from_the_r2scan_host": {"lattice_angstrom": [[11.81, 0.289, 0.08], [0.31, 12.136, 0.123], [0.08, 0.119, 11.095]], "positions_angstrom": {"La1": [2.9, 0.61, 9.01], "La2": [9.07, 11.28, 7.89], "La3": [2.31, 6.81, 6.13], "La4": [4.66, 9.2, 4.37], "La5": [11.25, 7.56, 8.66], "La6": [0.6, 5.82, 1.47], "La7": [6.81, 10.69, 10.8], "La8": [9.57, 10.45, 2.65], "La9": [7.9, 5.48, 3.85], "La10": [0.97, 10.53, 6.26], "La11": [8.56, 6.99, 11.6], "La12": [9.14, 1.71, 4.58], "La13": [5.06, 5.18, 8.79], "La14": [9.19, 1.2, 11.03], "La15": [0.87, 11.96, 1.95], "La16": [0.75, 3.51, 7.18], "La17": [2.43, 9.13, 9.3], "La18": [5.68, 0.38, 2.59], "La19": [8.43, 3.97, 7.58], "La20": [3.41, 3.12, 1.04], "O21": [3.61, 7.03, 4.22], "O22": [7.1, 0.71, 9.63], "O23": [8.94, 7.86, 9.38], "O24": [3.94, 8.6, 0.26], "O25": [1.64, 11.87, 4.22], "O26": [6.65, 7.6, 4.76], "O27": [5.0, 1.09, 6.69], "O28": [6.82, 0.6, 4.6], "O29": [8.92, 9.14, 4.76], "O30": [3.34, 6.92, 8.65], "O31": [2.51, 10.79, 0.04], "O32": [4.67, 9.29, 6.69], "O33": [6.91, 8.97, 8.21], "O34": [2.03, 9.01, 4.79], "O35": [6.86, 9.89, 3.4], "O36": [3.17, 5.23, 2.19], "O37": [11.98, 10.16, 3.12], "O38": [2.94, 4.69, 10.07], "O39": [4.77, 1.83, 10.42], "O40": [10.56, 5.8, 10.9], "O41": [9.24, 3.58, 9.91], "O42": [4.37, 11.6, 4.32], "O43": [10.91, 11.25, 0.69], "O44": [5.34, 5.19, 3.84], "O45": [10.7, 5.78, 3.21], "O46": [1.29, 7.5, 2.7], "O47": [10.44, 9.49, 6.88], "O48": [10.03, 0.85, 8.82], "O49": [5.5, 2.84, 2.14], "O50": [9.65, 4.89, 5.37], "O51": [5.05, 7.22, 2.17], "O52": [1.03, 3.55, 1.19], "O53": [6.73, 11.1, 6.85], "O54": [10.39, 2.67, 6.82], "O55": [5.1, 10.7, 8.98], "O56": [7.32, 4.92, 1.54], "O57": [7.09, 2.51, 0.25], "O58": [8.72, 7.52, 6.82], "O59": [2.34, 10.97, 8.01], "O60": [1.3, 5.56, 8.09], "O61": [6.45, 3.23, 8.85], "O62": [10.83, 12.27, 6.54], "O63": [1.3, 6.91, 10.31], "O64": [0.58, 4.98, 5.29], "O65": [9.18, 10.7, 10.1], "O66": [11.88, 3.7, 9.9], "O67": [11.14, 1.9, 0.81], "O68": [4.91, 10.83, 1.3], "O69": [2.7, 1.45, 5.34], "O70": [0.65, 1.19, 7.76], "O71": [4.4, 5.44, 6.44], "O72": [7.17, 6.17, 8.38], "O73": [11.66, 9.65, 9.78], "O74": [9.96, 8.83, 0.77], "O75": [7.87, 11.76, 1.43], "O76": [10.86, 7.32, 5.41], "O77": [6.65, 8.42, 11.42], "O78": [1.23, 8.38, 7.42], "O79": [2.95, 1.18, 2.58], "O80": [3.14, 2.72, 7.54], "O81": [4.57, 3.16, 5.2], "O82": [2.78, 9.71, 2.43], "O83": [7.78, 1.22, 6.79], "O84": [5.24, 6.3, 10.8], "O85": [10.06, 0.36, 3.17], "O86": [8.05, 2.83, 2.81], "O87": [6.83, 4.41, 5.77], "O88": [8.32, 7.65, 2.77], "O89": [1.84, 1.67, 10.84], "O90": [10.46, 5.19, 8.32], "Si91": [5.71, 10.0, 7.66], "Si92": [2.77, 0.45, 4.03], "Si93": [7.58, 8.55, 3.9], "Si94": [3.86, 2.16, 6.22], "Si95": [6.98, 3.34, 1.68], "Si96": [10.54, 10.11, 10.84], "Si97": [2.23, 5.96, 9.38], "Si98": [3.55, 10.04, 1.01], "Si99": [6.31, 2.08, 9.98], "Si100": [10.89, 1.29, 7.54], "Si101": [7.85, 7.6, 8.21], "Si102": [5.18, 7.51, 0.56], "Si103": [0.5, 2.51, 0.08], "Si104": [10.47, 4.58, 9.84], "Si105": [1.49, 8.96, 3.25], "Si106": [4.2, 6.11, 3.05], "Si107": [10.94, 5.74, 4.8], "Si108": [9.76, 8.39, 5.94], "Si109": [5.27, 4.61, 5.38], "Si110": [6.45, 0.54, 6.17], "N111": [0.94, 2.8, 2.99]}}, "gap_in_hse06_ev": 5.94, "gap_in_r2scan_ev": 4.68, "levels": [{"charges": "+1/0", "above_valence_edge_in_hse06_ev": 2.52, "below_conduction_edge_in_hse06_ev": 3.41, "above_valence_edge_in_r2scan_ev": 1.73}, {"charges": "0/−1", "above_valence_edge_in_hse06_ev": 3.48, "below_conduction_edge_in_hse06_ev": 2.46, "above_valence_edge_in_r2scan_ev": 2.64}, {"charges": "−1/−2", "above_valence_edge_in_hse06_ev": 4.22, "below_conduction_edge_in_hse06_ev": 1.72, "above_valence_edge_in_r2scan_ev": 3.25}, {"charges": "−2/−3", "above_valence_edge_in_hse06_ev": 3.49, "below_conduction_edge_in_hse06_ev": 2.45, "above_valence_edge_in_r2scan_ev": 2.69}, {"charges": "−1/−3", "above_valence_edge_in_hse06_ev": 3.85, "below_conduction_edge_in_hse06_ev": 2.09, "above_valence_edge_in_r2scan_ev": 2.97}], "vertical_levels": [{"from_charge": "+1", "to_charge": "0", "above_valence_edge_in_hse06_ev": 4.38, "below_conduction_edge_in_hse06_ev": 1.56}, {"from_charge": "0", "to_charge": "+1", "above_valence_edge_in_hse06_ev": 0.65, "below_conduction_edge_in_hse06_ev": 5.29}, {"from_charge": "0", "to_charge": "−1", "above_valence_edge_in_hse06_ev": 5.23, "below_conduction_edge_in_hse06_ev": 0.71}, {"from_charge": "−1", "to_charge": "0", "above_valence_edge_in_hse06_ev": 1.73, "below_conduction_edge_in_hse06_ev": 4.21}, {"from_charge": "−2", "to_charge": "−1", "above_valence_edge_in_hse06_ev": 1.47, "below_conduction_edge_in_hse06_ev": 4.47}, {"from_charge": "−2", "to_charge": "−3", "above_valence_edge_in_hse06_ev": 5.05, "below_conduction_edge_in_hse06_ev": 0.89}, {"from_charge": "−3", "to_charge": "−2", "above_valence_edge_in_hse06_ev": 2.06, "below_conduction_edge_in_hse06_ev": 3.88}], "u_by_charge_in_hse06_ev": {"0": 0.96, "−1": 0.73, "−2": -0.73}, "states_in_hse06": [{"charge": "+1", "unpaired_electrons": 2, "carriers": "on or beside the defect", "lowest_of_the_charges_tried_at_fermi_levels": "below 2.52 eV", "formation_energy_in_hse06_ev": 0.51, "formation_energy_in_r2scan_ev": 1.12, "correction_included_in_hse06_ev": 0.15, "bonds_of_the_added_N": "O at 1.25, La at 2.77 Å", "new_bonds_between_anions": ["O85–N111 at 1.25 Å"], "atoms_with_most_spin": [{"atom": "N111", "spin": 1.31}, {"atom": "O85", "spin": 0.55, "from_the_added_atom_angstrom": 1.2, "bonds": "N at 1.25, La at 2.51, La at 2.56 Å"}], "other_minima": [{"uncorrected_energy_over_this_in_hse06_ev": 0.31, "unpaired_electrons": 0}], "unpaired_electrons_tried_in_either_method": [0, 2], "starts": {"HSE06": 3, "r²SCAN": 29}, "largest_force_ev_per_angstrom": 0.023, "relaxed_positions_of_atoms_that_moved_over_0.15_angstrom": {"La8": [9.68, 10.17, 2.5], "La9": [7.87, 5.67, 3.85], "La12": [8.7, 2.16, 4.87], "La15": [1.07, 11.93, 1.77], "La16": [0.63, 3.6, 7.16], "La19": [8.42, 4.15, 7.75], "O27": [4.86, 1.11, 6.82], "O28": [6.61, 0.81, 4.71], "O29": [8.84, 9.27, 4.82], "O35": [6.73, 10.0, 3.5], "O39": [4.72, 2.05, 10.35], "O41": [9.23, 3.73, 10.0], "O54": [10.27, 2.7, 6.92], "O62": [10.91, 12.27, 6.72], "O70": [0.58, 1.35, 7.91], "O71": [4.6, 5.37, 6.48], "O73": [11.7, 9.76, 9.67], "O74": [10.04, 8.79, 0.61], "O75": [8.0, 11.64, 1.46], "O76": [10.69, 7.35, 5.27], "O80": [3.0, 2.8, 7.45], "O85": [9.59, -0.01, 4.01], "O87": [6.96, 4.2, 5.62], "O88": [8.35, 7.93, 2.73], "Si93": [7.54, 8.7, 3.92], "Si110": [6.3, 0.57, 6.27], "N111": [-1.52, 0.34, 3.12]}}, {"charge": "0", "unpaired_electrons": 1, "carriers": "on or beside the defect", "lowest_of_the_charges_tried_at_fermi_levels": "above 2.52 eV and below 3.48 eV", "formation_energy_in_hse06_ev": 3.04, "formation_energy_in_r2scan_ev": 2.85, "bonds_of_the_added_N": "O at 1.35, La at 2.41, La at 2.74 Å", "new_bonds_between_anions": ["O85–N111 at 1.35 Å"], "atoms_with_most_spin": [{"atom": "N111", "spin": 0.69}, {"atom": "O85", "spin": 0.27, "from_the_added_atom_angstrom": 1.3, "bonds": "N at 1.35, La at 2.31, La at 2.35 Å"}], "unpaired_electrons_tried_in_either_method": [1, 3], "starts": {"HSE06": 2, "r²SCAN": 31}, "largest_force_ev_per_angstrom": 0.013, "relaxed_positions_of_atoms_that_moved_over_0.15_angstrom": {"La8": [9.66, 10.3, 2.55], "La12": [8.99, 1.94, 4.75], "O28": [6.65, 0.8, 4.69], "O62": [10.98, 12.27, 6.73], "O70": [0.64, 1.31, 7.97], "O85": [9.44, -0.24, 4.14], "Si100": [10.92, 1.32, 7.69], "N111": [-1.69, 0.18, 3.13]}}, {"charge": "−1", "unpaired_electrons": 0, "carriers": "on or beside the defect", "lowest_of_the_charges_tried_at_fermi_levels": "above 3.48 eV and below 3.85 eV", "formation_energy_in_hse06_ev": 6.52, "formation_energy_in_r2scan_ev": 5.49, "correction_included_in_hse06_ev": 0.08, "bonds_of_the_added_N": "O at 1.50, La at 2.27, La at 2.38, La at 2.49 Å", "new_bonds_between_anions": ["O85–N111 at 1.50 Å"], "other_minima": [{"uncorrected_energy_over_this_in_hse06_ev": 0.87, "unpaired_electrons": 2}], "unpaired_electrons_tried_in_either_method": [0, 2], "starts": {"HSE06": 2, "r²SCAN": 34}, "largest_force_ev_per_angstrom": 0.03, "relaxed_positions_of_atoms_that_moved_over_0.15_angstrom": {"La10": [0.9, 10.46, 6.14], "La14": [9.15, 1.23, 11.19], "O46": [1.41, 7.49, 2.54], "O48": [9.97, 0.93, 9.03], "O54": [10.45, 2.64, 6.99], "O62": [11.06, 12.22, 6.95], "O70": [0.68, 1.35, 8.14], "O85": [9.93, -0.34, 4.32], "Si100": [10.96, 1.33, 7.83], "N111": [-1.59, 0.18, 3.01]}}, {"charge": "−2", "unpaired_electrons": 1, "carriers": "on or beside the defect", "formation_energy_in_hse06_ev": 10.74, "formation_energy_in_r2scan_ev": 8.74, "correction_included_in_hse06_ev": 0.42, "bonds_of_the_added_N": "La at 2.32, La at 2.38, La at 2.42, La at 3.19 Å", "atoms_with_most_spin": [{"atom": "N111", "spin": 0.87}], "other_minima": [{"uncorrected_energy_over_this_in_hse06_ev": 1.79, "unpaired_electrons": 1, "carriers": "some trapped elsewhere in the film"}], "unpaired_electrons_tried_in_either_method": [1], "starts": {"HSE06": 3, "r²SCAN": 23}, "largest_force_ev_per_angstrom": 0.019, "relaxed_positions_of_atoms_that_moved_over_0.15_angstrom": {"La2": [9.13, 11.3, 7.56], "La8": [9.54, 10.64, 2.87], "La9": [7.99, 5.26, 3.81], "La12": [9.1, 1.56, 4.66], "O27": [4.93, 1.19, 6.91], "O28": [6.44, 0.93, 4.69], "O29": [9.08, 8.74, 4.54], "O35": [6.97, 9.74, 3.34], "O46": [1.29, 7.56, 2.54], "O54": [10.44, 2.65, 6.98], "O62": [11.14, 12.3, 6.7], "O67": [11.17, 1.87, 0.65], "O70": [0.69, 1.31, 8.09], "O73": [11.59, 9.52, 9.89], "O74": [9.69, 8.86, 0.79], "O76": [11.01, 7.19, 5.56], "O85": [8.86, -0.57, 4.87], "O88": [8.14, 7.32, 2.69], "Si93": [7.61, 8.35, 3.82], "Si100": [10.99, 1.29, 7.72], "Si108": [9.83, 8.26, 5.87], "Si110": [6.35, 0.66, 6.25], "N111": [-1.52, 0.39, 2.79]}}, {"charge": "−3", "unpaired_electrons": 0, "lowest_of_the_charges_tried_at_fermi_levels": "above 3.85 eV", "formation_energy_in_hse06_ev": 14.22, "formation_energy_in_r2scan_ev": 11.43, "correction_included_in_hse06_ev": 0.96, "bonds_of_the_added_N": "La at 2.21, La at 2.23, La at 2.30, La at 2.89 Å", "other_minima": [{"uncorrected_energy_over_this_in_hse06_ev": 0.12, "unpaired_electrons": 0}], "unpaired_electrons_tried_in_either_method": [0], "starts": {"HSE06": 2, "r²SCAN": 12}, "largest_force_ev_per_angstrom": 0.022, "relaxed_positions_of_atoms_that_moved_over_0.15_angstrom": {"La2": [9.14, 11.32, 7.57], "La8": [9.51, 10.65, 2.93], "La9": [8.03, 5.24, 3.81], "La11": [8.41, 6.98, 11.51], "La12": [9.23, 1.48, 4.59], "La14": [9.25, 1.09, 11.14], "La15": [0.66, 12.0, 2.04], "O27": [4.95, 1.2, 6.9], "O28": [6.43, 0.91, 4.67], "O29": [9.05, 8.7, 4.54], "O31": [2.57, 10.86, -0.1], "O35": [6.93, 9.73, 3.36], "O37": [11.95, 10.15, 3.3], "O43": [10.85, 11.1, 0.7], "O46": [1.27, 7.56, 2.52], "O50": [9.77, 4.78, 5.43], "O54": [10.49, 2.64, 7.05], "O62": [11.17, 12.31, 6.72], "O64": [0.7, 4.88, 5.29], "O66": [11.96, 3.88, 9.88], "O67": [11.3, 1.8, 0.44], "O70": [0.73, 1.3, 8.12], "O73": [11.58, 9.51, 9.86], "O74": [9.75, 8.74, 0.77], "O76": [11.0, 7.18, 5.56], "O83": [7.71, 1.35, 6.86], "O85": [8.81, -0.62, 5.0], "O86": [8.0, 2.95, 2.9], "O88": [8.1, 7.31, 2.68], "O89": [2.05, 1.88, 10.69], "Si93": [7.58, 8.33, 3.82], "Si96": [10.4, 10.01, 10.86], "Si100": [11.02, 1.27, 7.78], "Si103": [0.61, 2.54, -0.05], "Si107": [11.04, 5.64, 4.87], "Si108": [9.81, 8.24, 5.88], "Si110": [6.37, 0.68, 6.24], "N111": [-1.69, 0.33, 2.68]}}]}